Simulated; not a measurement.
{"formula": "Pd2MnGa", "space_group": "I4/mmm", "property": "magnetocrystalline anisotropy and orbital moments", "method": {"name": "r²SCAN with spin–orbit coupling, in the projected form, by second variation, summed by tetrahedra", "program": "dft", "known_error": "On 20 ferromagnetic metals in our tests, given their measured structures and orders, it had the measured easy direction for 16 and the anisotropy constant within a factor of two for 10, but another order can reverse its sign. r²SCAN has no unique form for spins that can tilt. On 60 random magnets with small cells, in the DFT code but with smearing, older PAW data and coarser k-meshes, the spin–orbit part in its multicollinear form, which we trust less, differed from the projected form's by a median of 21%, and had the other sign for 6. In the projected form, second variation came within 10% of self-consistent runs for 56 of the 58 of those that had both."}, "notes": ["In the calculated order, spins are opposed in half of the Mn–Mn pairs at 4.30 Å and in all at 4.49 Å. The real crystal's pattern can be another.", "The anisotropy is for 0 K, and includes the dipolar energy. We haven't tested the orbital moments against measurements.", "The remaining notes are on the crystal's structure and ground state.", "r²SCAN can give a metal moments that are too large, or that the real one lacks, and can choose the wrong order."], "structure": {"cell": {"a": 4.489, "c": 5.805}, "sites": [["Pd", "4d", 0, 0.5, 0.25], ["Mn", "2a", 0, 0, 0], ["Ga", "2b", 0, 0, 0.5]], "relaxed_in": "r²SCAN", "starting_structure": "a calculated one from the Alexandria database"}, "values": {"anisotropy_constant_MJ_per_m3": 0.49, "anisotropy_energy_meV_per_magnetic_atom": 0.18, "easy_axis": "c", "direction_is_clear_of_the_k_point_error": true, "orbital_moments_μB": {"spins along c": {"Mn": 0.01}, "spins along b": {"Mn": 0.015}}}, "ground_state": {"method": "r²SCAN", "program": "dft", "energy_above_hull_meV_per_atom": 11, "magnetic_order": "antiferromagnetic"}, "notes_on_the_results": {"notes": ["Spin–orbit coupling is added to the collinear state by second variation. In r²SCAN the spin moments within atomic spheres are Mn ±4.11 μB.", "The easiest direction is c. Spins along b cost 0.178 meV per magnetic atom more, and along a, the hardest, 0.178. The barrier between the first two is K = 0.49 MJ/m³, to within about 0.01 from the k-points and how they are summed.", "In meV per magnetic atom, the energy along b less that along c is made of +0.161 from spin–orbit coupling in second variation with smearing, +0.004 from removing the smearing and +0.013 from the dipolar fields between the atoms (without a sample's shape). Half the change in each element's spin–orbit energy is Pd +0.204, Mn −0.045, Ga −0.002. That splits what two elements cause together equally between them, and would add up to the first part if second order were exact.", "Orbital moments are means over a site's atoms, projected on orthogonalised (Löwdin) atomic orbitals, in second variation, and positive where parallel to the atom's spin.", "The dipolar part is summed over the spin density of the run without spin–orbit coupling. It leaves out each atom's field on itself, taking an atom to be all the points that lie nearest to it.", "In its projected form, r²SCAN sees the spin density only along the direction that is being tested, so a tilt of the spins away from that direction has no exchange field.", "The finest k-mesh has 1,728 points. The directions' energies are summed on it by tetrahedra, which have no smearing but converge more slowly with the k-mesh. The density, the spin and orbital moments and the elements' shares have a Gaussian smearing of 0.1 eV. The PAW data and the cutoff, of 528 eV, are the defaults of the DFT code.", "The remaining notes are on the crystal's structure and ground state.", "The crystal's relaxation began in space group Pmmn with 8 atoms in the primitive cell, and ended within 0.03 Å of the higher symmetry of space group I4/mmm."]}, "run_times": {"this_property": ["r²SCAN single point (16 atoms, 6×6×6 k-mesh, spin-polarised): 26 s on 8 vCPUs (Intel Xeon).", "NumPy and SciPy, dipolar sum over the spin density: 6 s on 8 vCPUs (Intel Xeon).", "r²SCAN single point with force-theorem magnetic anisotropy, continued from the converged state (16 atoms, 6×6×6 k-mesh, 12×12×12 k-mesh for the non-self-consistent bands, spin-polarised): 4.7 min on 8 vCPUs (Intel Xeon).", "Together these used 42 vCPU-minutes."]}}